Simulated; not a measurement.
{"formula": "K2NaInH6", "space_group": "Fm-3m", "property": "Bader charges", "method": {"name": "r²SCAN, with Bader's analysis of the density", "program": "our DFT code", "known_error": "In our tests on over 100 crystals, our DFT code's and VASP's mean charges of an element differed by 0.01 e in the median, and by about 0.3 e at most, in perchlorates, where our DFT code's match a calculation with all the electrons."}, "notes": ["A Bader charge is not an oxidation state: in a salt it's usually smaller, and in an alloy it also counts how the atoms share the space.", "Our own script averages the atoms' charges, and gives any maximum of the density on a bond between two like atoms of a non-metal or metalloid to those atoms.", "The remaining notes are on the crystal's structure and ground state.", "The gap in r²SCAN is typically 20 to 30% too narrow, by our tests."], "values": {"mean_charges_e": {"K": 0.82, "Na": 0.82, "In": 1.21, "H": -0.61}, "mean_basin_volumes_Å3": {"K": 21.1, "Na": 9.4, "In": 17.2, "H": 13.1}}, "structure": {"cell": {"a": 8.389}, "sites": [["K", "8c", 0.25, 0.25, 0.25], ["Na", "4a", 0, 0, 0], ["In", "4b", 0.5, 0.5, 0.5], ["H", "24e", 0.2676, 0, 0]], "relaxed_in": "r²SCAN", "starting_structure": "a calculated one from the Alexandria database"}, "ground_state": {"method": "r²SCAN", "program": "our DFT code", "energy_above_hull_meV_per_atom": 16, "magnetic_order": "none"}, "run_times": {"this_property": ["Our DFT code, r²SCAN single point with Bader charges (10 atoms, 7×7×7 k-mesh): 4 s on 4 vCPUs (Intel Xeon)."]}}